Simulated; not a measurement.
{"formula": "ZrNBr", "space_group": "Pmmn", "property": "Bader charges", "method": {"name": "r²SCAN+rVV10, with Bader's analysis of the density", "program": "our DFT code", "known_error": "In our tests on over 100 crystals, our DFT code's and VASP's mean charges of an element differed by 0.01 e in the median, and by about 0.3 e at most, in perchlorates, where our DFT code's match a calculation with all the electrons."}, "notes": ["A Bader charge is not an oxidation state: in a salt it's usually smaller, and in an alloy it also counts how the atoms share the space.", "Our own script averages the atoms' charges, and gives any maximum of the density on a bond between two like atoms of a non-metal or metalloid to those atoms.", "The remaining notes are on the crystal's structure and ground state.", "A real form can lie above another if it is made at high pressure or temperature. DFT can also misrank two forms, as r²SCAN puts rutile above anatase, and hcp Co above bcc.", "The gap in r²SCAN+rVV10 is typically 20 to 30% too narrow, by our tests."], "values": {"mean_charges_e": {"Zr": 2.36, "N": -1.7, "Br": -0.66}, "mean_basin_volumes_Å3": {"Zr": 11.7, "N": 15.3, "Br": 37.4}}, "structure": {"origin_choice": 2, "cell": {"a": 3.611, "b": 4.103, "c": 8.701}, "sites": [["Zr", "2a", 0.25, 0.25, 0.1017], ["N", "2b", 0.25, 0.75, 0.032], ["Br", "2b", 0.25, 0.75, 0.6586]], "relaxed_in": "r²SCAN+rVV10", "starting_structure": "a measured one from the Crystallography Open Database"}, "ground_state": {"method": "r²SCAN+rVV10", "program": "our DFT code", "energy_above_hull_meV_per_atom": 43, "magnetic_order": "none"}, "notes_on_the_results": {"notes": ["The remaining notes are on the crystal's structure and ground state.", "The crystal lies 43 meV per atom above another structure of this formula, one from the Materials Project in space group R-3m."]}, "run_times": {"this_property": ["Our DFT code, r²SCAN+rVV10 single point with Bader charges (6 atoms, 294 k-points): 13 s on 4 vCPUs (AMD EPYC)."]}}